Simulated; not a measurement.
{"formula": "MgNbRhIr", "space_group": "F-43m", "property": "Mössbauer parameters", "of": {"nucleus": "193Ir"}, "method": {"name": "r²SCAN", "program": "dft", "known_error": "In our tests its isomer shifts missed 7 measured ones by 0.12 mm/s on average, of a range of 2.5, but none was in an alloy."}, "notes": ["The parameters are for atoms at rest. They are calculated with harder PAW data than usual. Velocities are for the γ ray of 73 keV.", "The isomer shift is against Ir metal, from the density at the nucleus by a straight line that is fitted to the measured shifts of 7 sites. So few sites make the known error itself unsure, and five of them are complex ions, which we calculated in salts of our own choice.", "The values leave out spin–orbit coupling."], "caution": "The crystal's structure or ground state is in some doubt; see the notes after the results.", "values": {"sites": {"Ir": {"isomer_shift_mm_per_s": 1.21, "quadrupole_splitting_mm_per_s": 0}}}, "structure": {"cell": {"a": 6.273}, "sites": [["Mg", "4a", 0, 0, 0], ["Nb", "4b", 0.5, 0.5, 0.5], ["Rh", "4c", 0.25, 0.25, 0.25], ["Ir", "4d", 0.75, 0.75, 0.75]], "relaxed_in": "r²SCAN", "starting_structure": "a calculated one from the Alexandria database"}, "ground_state": {"method": "r²SCAN", "program": "dft", "energy_above_hull_meV_per_atom": 41, "magnetic_order": "none", "kind_of_order_is_decided_in_this_method": false}, "notes_on_the_results": {"notes": ["By Löwdin's projections, Ir's d orbitals hold 8.15 electrons. These counts move charge from anions to cations, so they compare only between sites with like neighbours, and to about 0.03 electron.", "The remaining notes are on the crystal's structure and ground state.", "The magnetic order is undecided, since the lowest states are too close to rank with confidence."]}, "run_times": {"this_property": ["r²SCAN single point with electric field gradients, 2 runs (4 atoms, 800 eV cutoff): 45 s (19×19×19 k-mesh) and 84 s (25×25×25 k-mesh) on 4 vCPUs (AMD EPYC).", "r²SCAN single point (4 atoms, 15×15×15 k-mesh): 15 s on 4 vCPUs (AMD EPYC).", "Together these used 9.6 vCPU-minutes."]}}